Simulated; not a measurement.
{"formula": "Dy4GaSbS9", "space_group": "Aea2", "property": "relaxed structure and ground state", "method": {"name": "rev-vdW-DF2", "program": "VASP 6.6.1", "in_general": "The crystal is relaxed with density functional theory in VASP, a plane-wave PAW code, using rev-vdW-DF2, a nonlocal van der Waals functional, with spin. DFT starts from a learned potential's guess (PET-MAD or PET-OMat) where that lies near the starting structure, and from the starting structure too where the guess goes far. A few collinear magnetic orders are tried wherever a moment survives, and the relaxation keeps the starting symmetry unless such an order lowers it. All this is at 0 K, for perfectly ordered crystals, without zero-point energy, spin–orbit coupling or a Hubbard U. VASP gives the energies, forces and stresses, and our own optimiser moves the atoms and the cell, with the stress corrected for the finite cutoff.", "caveats": ["Holding 4f in the core can leave false steps in formation energy against La and Lu, which keep it in the valence. We haven't measured them in rev-vdW-DF2. A frozen 4f shell overstates the lanthanides' contraction. In our r²SCAN tests against measured cells, insulators' volumes were typically 2% too large with Pr or Nd and 1 to 2% too small with Dy to Tm, against 0.5% too large with Y, La or Lu.", "Our PAW files hold the 4f electrons of Dy in the core, as those of a trivalent ion, so its 4f moments and levels are left out unless a method treats that shell by name."]}, "notes": ["Dy is calculated as trivalent, with its 4f electrons held in the core, so their moment and levels are left out.", "Holding 4f in the core can leave false steps in formation energy against La and Lu, which keep it in the valence. We haven't measured them in rev-vdW-DF2. A frozen 4f shell overstates the lanthanides' contraction. In our r²SCAN tests against measured cells, insulators' volumes were typically 2% too large with Pr or Nd and 1 to 2% too small with Dy to Tm, against 0.5% too large with Y, La or Lu."], "values": {"volume_Å3_per_atom": 21.56, "density_g_per_cm3": 5.8, "formation_energy_eV_per_atom": -1.66, "band_gap_eV": 2.13, "least_direct_gap_eV": 2.2, "magnetic_order_without_4f_moments": "none"}, "structure": {"cell": {"a": 13.457, "b": 13.751, "c": 13.98}, "sites": [["Dy", "8b", 0.1012, 0.1724, 0], ["Dy", "8b", 0.1028, 0.109, 0.4512], ["Dy", "8b", 0.1847, 0.166, 0.7186], ["Dy", "8b", 0.1858, 0.3907, 0.4913], ["Ga", "8b", 0.0907, 0.3949, 0.227], ["Sb", "8b", 0.1139, 0.418, 0.7592], ["S", "4a", 0, 0, 0.008], ["S", "4a", 0, 0, 0.6305], ["S", "8b", 0.0124, 0.1964, 0.8212], ["S", "8b", 0.0675, 0.2533, 0.576], ["S", "8b", 0.0822, 0.096, 0.2529], ["S", "8b", 0.1003, 0.4081, 0.9363], ["S", "8b", 0.1913, 0.3006, 0.1312], ["S", "8b", 0.1966, 0.4896, 0.3173], ["S", "8b", 0.2431, 0.2334, 0.3858], ["S", "8b", 0.2476, 0.0572, 0.0713]], "relaxed_in": "rev-vdW-DF2", "starting_structure": "a measured one from the Crystallography Open Database", "before_relaxation": {"space_group": "Aea2", "cell": {"a": 13.476, "b": 13.81, "c": 14.011}, "sites": [["Dy", "8b", 0.1007, 0.1714, 0], ["Dy", "8b", 0.1037, 0.1111, 0.448], ["Dy", "8b", 0.183, 0.1655, 0.717], ["Dy", "8b", 0.1869, 0.3905, 0.4901], ["Ga", "8b", 0.0917, 0.3945, 0.2268], ["Sb", "8b", 0.113, 0.4199, 0.7597], ["S", "4a", 0, 0, 0.0085], ["S", "4a", 0, 0, 0.6344], ["S", "8b", 0.0104, 0.1956, 0.8212], ["S", "8b", 0.0681, 0.2534, 0.5738], ["S", "8b", 0.0818, 0.0944, 0.2499], ["S", "8b", 0.0991, 0.4103, 0.9335], ["S", "8b", 0.1902, 0.301, 0.1311], ["S", "8b", 0.1966, 0.4888, 0.3156], ["S", "8b", 0.2453, 0.2338, 0.3845], ["S", "8b", 0.2485, 0.0574, 0.0693]]}}, "measured": ["Measured at an unlisted temperature: a = 13.476 Å, b = 13.810 Å and c = 14.011 Å (Chen et al., Journal of the American Chemical Society, 2011; COD 4105843). The relaxed volume is 0.8% smaller. In the measured cell, the relaxed fractional coordinates put every atom within 0.07 Å of its measured place."], "notes_on_the_results": {"notes": ["Relaxed Dy₄GaSbS₉: space group Aea2, 60 atoms in the primitive cell, 21.56 Å³ per atom, 5.80 g/cm³", "Neighbours: Dy1 has 7 S (6 at 2.71 to 2.82 and 1 at 3.36 Å) [2 more S at 3.70 to 3.81 Å]. Dy2 has 7 S (6 at 2.69 to 2.79 and 1 at 3.23 Å) [2 more S at 3.59 to 3.67 Å]. Dy3 has 8 S (6 at 2.70 to 2.81 and 2 at 3.32 to 3.59 Å). Dy4 has 7 S at 2.68 to 2.99 Å [1 more S at 3.77 Å]. Ga has 4 S at 2.29 to 2.32 Å [GaS₄ tetrahedron, angles 106 to 112°]. Sb has 4 S (2 at 2.49, 1 at 2.65 and 1 at 2.85 Å) [SbS₄, all to one side, with angles of 79 to 158°]. S1 has 4 Dy (2 at 2.74 and 2 at 2.93 Å). S2 has 2 Ga at 2.32 Å (109° apart) and 4 Dy (2 at 3.23 and 2 at 3.59 Å). S3 has 1 Ga at 2.29 Å and 2 Dy at 2.76 and 2.79 Å. S4 and S9 have 4 Dy at 2.69 to 2.81 Å. S5 has 2 Sb at 2.49 and 2.65 Å and 2 Dy at 2.79 and 3.32 Å. S6 has 1 Sb at 2.49 Å and 4 Dy (3 at 2.75 to 2.99 and 1 at 3.36 Å). S7 has 1 Ga at 2.30 Å and 3 Dy (1 at 2.78, 1 at 2.82 and 1 at 2.85 Å). S8 has 1 Ga at 2.31 Å, 2 Dy at 2.79 Å and 1 Sb at 2.85 Å. S10 has 4 Dy (1 at 2.68, 1 at 2.70 and 2 at 2.72 Å). The shortest Dy–Sb distance is 3.64 Å, Ga–Ga 3.78 Å, Dy–Ga 3.80 Å, Sb–Sb 3.81 Å and Dy–Dy 3.96 Å.", "Formation energy: −1.660 eV per atom, from hcp Dy (space group P6_3/mmc), α-Ga (space group Cmce), rhombohedral Sb (space group R-3m) and orthorhombic S₈ (space group Fddd).", "Magnetism: no moments survive from a start with parallel spins. Dy's 4f moment is left out, since its 4f electrons are held in the core.", "Band gap (rev-vdW-DF2): 2.13 eV, indirect, from a point near k = (0.33, 0, 0) to the zone-boundary point k = (0, 0, 1). The least direct gap is 2.20 eV, at a point near k = (0.33, 0, 0). Here k is in the reciprocal axes of the conventional cell."]}, "run_times": {"this_calculation": ["The learned potential PET-OMat, first guess at the structure, which DFT may not use (60 atoms): 9 s on 4 vCPUs (Intel Xeon).", "VASP, rev-vdW-DF2 single point, 2 runs (60 atoms): 7.2 min (4 k-points, spin-polarised, light settings) and 16 min (3×3×3 k-mesh) on 32 vCPUs.", "The learned potential PET-OMat, finite-difference Hessian to precondition DFT's relaxation (60 atoms): 15 s on 4 vCPUs (Intel Xeon).", "VASP, rev-vdW-DF2 relaxation (60 atoms, 4 k-points, 4 steps): 19 min on 32 vCPUs (AMD EPYC).", "VASP, rev-vdW-DF2 single point with band energies (60 atoms, 8 k-points, bands at 73 k-points): 74 min on 32 vCPUs (Intel Xeon).", "Together these used 62 vCPU-hours."]}}